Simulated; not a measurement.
{"formula": "Mg2CoNiAs2", "space_group": "Ibam", "property": "electric field gradients and quadrupole couplings", "method": {"name": "r²SCAN", "program": "our DFT code", "known_error": "In our tests on 74 crystals, none a known magnet or with a U, 83 quadrupole couplings lay typically 10% from the measured ones, but small ones can be far off, and in four salts with nearly degenerate d orbitals Fe's Mössbauer splittings were mostly 1.6 to 3 times too large."}, "notes": ["The gradients are for atoms at rest. Vzz is the tensor's principal value of largest size. A coupling is the size of eQVzz/h, for the isotope's tabulated quadrupole moment Q (Stone, IAEA, INDC(NDS)-0833, 2021).", "The gradient at Ni is less sure than the known error says. In our repeats of gradients over 0.3 × 10²¹ V/m² that passed our other checks, our DFT code's and VASP's sizes differed by over a quarter at 17 of 48 sites of Ni and 12 of 44 of Ir, against 4% of all others.", "The gradients are those of the magnetic state, whose order, uneven filling of the orbitals or slight distortion can give a site a gradient or an asymmetry that the structure's symmetry forbids. Where it makes a site's atoms differ, the largest is given. An NQR line leaves out the hyperfine field of that order, which would split it.", "The remaining notes are on the crystal's structure and ground state.", "r²SCAN puts the magnetic metals Cr, Fe and Co too low in energy beside many of their compounds, so one that has been made can seem unstable, most of all where that element is among its competing phases.", "r²SCAN can give a metal moments that are too large, or that the real one lacks, and can choose the wrong order."], "caution": "Some of these results are doubtful; see the notes after them.", "values": {"sites": {"Mg": {"Vzz_1e21_V_per_m2": -0.99, "asymmetry": 0.04, "isotope": "25Mg", "quadrupole_coupling_size_MHz": 4.76, "highest_NQR_line_MHz": 1.43}, "Co": {"Vzz_1e21_V_per_m2": 2.69, "asymmetry": 0.59, "isotope": "59Co", "quadrupole_coupling_size_MHz": 27.3, "highest_NQR_line_MHz": 5.63}, "Ni": {"Vzz_1e21_V_per_m2": -1.45, "asymmetry": 0.67, "isotope": "61Ni", "quadrupole_coupling_size_MHz": 5.69, "highest_NQR_line_MHz": 3.05}, "As": {"Vzz_1e21_V_per_m2": -6.35, "asymmetry": 0.15, "Vzz_axis": "at 47° to its shortest bond (to Co)", "isotope": "75As", "quadrupole_coupling_size_MHz": 47.8, "highest_NQR_line_MHz": 24.0}}}, "structure": {"cell": {"a": 5.545, "b": 11.993, "c": 5.566}, "sites": [["Mg", "8j", 0.2458, 0.3435, 0], ["Co", "4a", 0, 0, 0.25], ["Ni", "4b", 0.5, 0, 0.25], ["As", "8j", 0.2428, 0.1188, 0]], "relaxed_in": "r²SCAN", "starting_structure": "a calculated one from the Alexandria database"}, "ground_state": {"method": "r²SCAN", "program": "our DFT code", "energy_above_hull_meV_per_atom": 65, "magnetic_order": "antiferromagnetic"}, "notes_on_the_results": {"notes": ["Among the atoms of As, Vzz lies along 2 different directions.", "By Löwdin's projections, As's p orbital along the axis of Vzz holds 1.55 electrons, and the two across it 1.46 each on average. These counts move charge from anions to cations, so they compare only between sites with like neighbours, and to about 0.03 electron. In our tests an imbalance of under 0.2 electron followed the gradient poorly.", "At Mg, Co and Ni, a coarser mesh of k-points may change the gradient by up to a quarter, or by 0.04 × 10²¹ V/m² where it is small."]}, "run_times": {"this_property": ["Our DFT code, r²SCAN single point with electric field gradients, 2 runs (24 atoms, spin-polarised): 2.2 min (252 k-points) and 4.1 min (512 k-points) on 16 vCPUs (AMD EPYC).", "Our DFT code, r²SCAN single point (24 atoms, 294 k-points, spin-polarised): 2.9 min on 16 vCPUs (AMD EPYC).", "Together these used 2.5 vCPU-hours."]}}